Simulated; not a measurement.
{"formula": "MgMnGeO4", "space_group": "Imma", "property": "relaxed structure and formation energy", "method": {"name": "r²SCAN+U (U = 1.7 eV on Mn)", "program": "dft", "known_error": "On oxides and halides with a U in our tests, it missed measured formation enthalpies by 0.03 eV per atom and volumes by 1% on average. Its competing phases and elements may have used any of our builds. Put on one zero, their energies agreed within 0.13 meV per atom in nine of ten, but about one magnetic run in fifty ended in another state."}, "notes": ["The hull is built from a list of measured and predicted phases of these elements, in the same method. Most of those were relaxed by a learned potential and then loosely by DFT, which in a few left the potential's cell as it was.", "The energies of the metals with a U, and of O₂, F₂ and Cl₂, each have a shift that is fitted to measured formation enthalpies.", "A label such as O1 counts that element's sites, in the structure's order.", "The formation energy is relative to hcp Mg, Mn's fitted energy, diamond Ge and O₂'s fitted energy.", "Its gap is called direct or indirect in the zone of the magnetic cell, which is twice as large as the crystal's primitive cell and folds its bands.", "In our tests on oxides of divalent Mn or Ni, the gap in r²SCAN with a U was mostly too narrow, by up to 1.8 eV.", "r²SCAN+U can choose the wrong magnetic order, or give one to a crystal that really has none."], "structure": {"cell": {"a": 5.942, "b": 5.936, "c": 8.698}, "sites": [["Mg", "4e", 0, 0.25, 0.642], ["Mn", "4c", 0.25, 0.25, 0.25], ["Ge", "4a", 0, 0, 0], ["O", "8h", 0, 0.0019, 0.2122], ["O", "8i", 0.2214, 0.25, -0.0016]], "relaxed_in": "r²SCAN+U (U = 1.7 eV on Mn)", "before_relaxation": {"source": "a guess, made by putting other elements into a known structure and scaling its cell", "space_group": "Imma", "cell": {"a": 6.013, "b": 6.198, "c": 8.53}, "sites": [["Mg", "4e", 0, 0.25, 0.6354], ["Mn", "4c", 0.25, 0.25, 0.25], ["Ge", "4a", 0, 0, 0], ["O", "8h", 0, 0.018, 0.2373], ["O", "8i", 0.234, 0.25, 0.0036]]}}, "values": {"formation_energy_eV_per_atom": -2.236, "energy_above_hull_meV_per_atom": 95, "band_gap_eV": 0.79, "gap_is_direct": true, "least_direct_gap_eV": 0.79, "density_g_per_cm3": 4.67, "volume_Å3_per_atom": 10.96, "magnetic_order": "antiferromagnetic", "kind_of_order_is_decided_in_this_method": true, "net_moment_μB_per_formula_unit": 0.0, "dimensions_of_bonding": 3, "is_polar": false, "nearest_neighbours_Å": {"Ge–O": 1.85, "Mg–O": 1.96, "Mn–O": 2.12}, "neighbours": {"Mg": "4 O (2 at 1.96 and 2 at 2.06 Å) [MgO₄ tetrahedron, angles 99 to 113°]", "Mn": "6 O (4 at 2.12 and 2 at 2.20 Å) [MnO₆ octahedron, angles 78 to 102°]", "Ge": "6 O (2 at 1.85 and 4 at 1.98 Å) [GeO₆ octahedron, angles 83 to 97°]", "O1": "1 Ge at 1.85 Å, 1 Mg at 1.96 Å and 2 Mn at 2.12 Å", "O2": "2 Ge at 1.98 Å, 1 Mg at 2.06 Å and 1 Mn at 2.20 Å"}, "shortest_distances_of_other_pairs_Å": {"Ge–Ge": 2.97, "Mn–Mn": 2.97, "Mn–Ge": 3.02, "Mg–Mn": 3.45, "Mg–Ge": 3.45, "Mg–Mg": 3.51}, "lowest_mixture_of_other_formulas": [{"formula": "Mg2GeO4", "space_group": "Fd-3m", "share_of_atoms": 0.5, "formation_energy_eV_per_atom": -2.652, "structure_is_from": "the Materials Project"}, {"formula": "Mn2GeO4", "space_group": "Imma", "share_of_atoms": 0.5, "formation_energy_eV_per_atom": -2.009, "structure_is_from": "the Materials Project"}], "energy_above_that_mixture_meV_per_atom": 95}, "notes_on_the_results": {"notes": ["DFT reaches this structure both by itself and after a learned potential has taken the relaxation's first steps. No distortion of lower symmetry was looked for, except any that an order of spins or orbitals brings, so the crystal may be unstable against one.", "Through its 4 O, Mg shares corners with 6 Mn and 6 Ge. Through its 6 O, Mn shares edges with 2 Mn and 4 Ge, and corners with 6 Mg. Through its 6 O, Ge shares edges with 4 Mn and 2 Ge, and corners with 6 Mg.", "Another structure of this formula, one from the Materials Project in space group Pnma, lies 91 meV per atom below the crystal. That structure has a formation energy of −2.327 eV per atom and 11.6 Å³ per atom, and is listed with 28 atoms in its primitive cell. On its own mesh of k-points, that structure's gap is 2.4 eV in r²SCAN+U (a full calculation may find another magnetic order, and a gap that differs by about 1 eV).", "Occupations of the d shells' natural orbitals, out of 1 for each spin, with U = 1.7 eV on Mn: Mn, majority 1.00 × 2, 0.99 × 3 and minority 0.11, 0.10, 0.04, 0.02 × 2."]}, "run_times": {"relaxation_and_ground_state": ["The learned potential PET-OMat, first guess at the structure, which DFT may not use (14 atoms): 12 s on 4 vCPUs (AMD EPYC).", "r²SCAN+U single point, 6 runs (14 atoms, spin-polarised): from 13 s (72 k-points) to 19 s (4×4×4 k-mesh) on 4 vCPUs (AMD EPYC), summing to 88 s.", "r²SCAN+U single point, 10 runs (spin-polarised): from 8 s to 15 s (both of those: 28 atoms, 64 k-points, light settings) on 16 vCPUs (AMD EPYC), summing to 1.9 min.", "r²SCAN+U relaxation, 3 runs (spin-polarised): from 12 s (14 atoms, 5×5×5 k-mesh, 7 steps) to 19 s (28 atoms, 72 k-points, 5 steps) on 16 vCPUs (AMD EPYC), summing to 46 s.", "r²SCAN+U search for the lowest filling of the orbitals (14 atoms, 16 k-points, spin-polarised, light settings): 18 s on 4 vCPUs (AMD EPYC).", "r²SCAN+U single point with band energies, 2 runs (28 atoms, 150 k-points, spin-polarised): 18 s (bands at 4 k-points) and 42 s (bands at 107 k-points) on 16 vCPUs (AMD EPYC).", "Together these used 66 vCPU-minutes."]}}